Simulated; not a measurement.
{"formula": "PbC12N4H10Cl2", "space_group": "P-1", "property": "refractive index and optical absorption", "method": {"name": "r²SCAN+rVV10 by independent particles, moved to HSE06's gap, without excitons, local fields, phonons or spin–orbit coupling", "program": "dft", "known_error": "In our tests on 54 crystals with direct gaps over 1.2 eV, it missed the refractive index measured below the gap by 3% on average, while Abbe numbers were about a quarter too high, and absorption near the edge was often only half the measured."}, "notes": ["Local fields would lower the index and the absorption most for light polarised perpendicular to its layers. In our tests on four layered semiconductors, that index less the one within the layers was 0.2 to 0.6 too high, so a large birefringence may be half the real one, and a small one many times too small or of the wrong sign. If p, d or f levels of Pb form a band edge, spin–orbit coupling mixes them, which can brighten a weak or forbidden transition, though not one that parity forbids, and can shrink the spread between polarisations.", "The onsets share the error of HSE06's gap. In our tests on 150 semiconductors to which it gave 1 to 4 eV, HSE06 missed the measured gap by 0.3 eV on average, and was up to about 1 eV too narrow in ionic ones.", "In our tests on five halides of Tl or Pb, HSE06's gap with the coupling was 0.4 to 1.0 eV narrower than the measured one.", "Coordinates of k are in the reciprocal axes of the conventional cell.", "The remaining notes are on the crystal's structure and ground state.", "Without spin–orbit coupling, the gap in r²SCAN+rVV10 of a halide of Tl or Pb is typically about 10% too narrow."], "values": {"refractive_index_at_long_wavelengths": 1.9, "electronic_permittivity": 3.61, "refractive_index_at_589_nm": 2.0, "refractive_index_at_589_nm_by_polarisation": {"at 37° from a": 1.67, "at 36° from b": 1.94, "at 35° from c": 2.34}, "birefringence_at_long_wavelengths": 0.524, "birefringence_at_589_nm": 0.674, "abbe_number": 9.8, "onset_of_direct_absorption_at_1_per_μm_eV": 2.95, "onset_above_band_gap_eV": 0.14, "onset_of_direct_absorption_at_10_per_μm_eV": 3.63, "direct_absorption_at_589_nm_per_μm": 0, "efficiency_of_an_ideal_solar_cell_0.5_μm_thick_by_direct_absorption_percent": 4.8}, "structure": {"cell": {"a": 4.014, "b": 8.847, "c": 10.913, "alpha": 110.56, "beta": 94.69, "gamma": 90.06}, "sites": [["Pb", "1a", 0, 0, 0], ["C", "2i", 0.0352, 0.4098, 0.803], ["C", "2i", 0.0889, 0.3062, 0.8722], ["C", "2i", 0.1731, 0.6421, 0.3138], ["C", "2i", 0.243, 0.5303, 0.383], ["C", "2i", 0.2426, 0.8948, 0.2823], ["C", "2i", 0.312, 0.7992, 0.3574], ["N", "2i", 0.0476, 0.8429, 0.1688], ["N", "2i", 0.4836, 0.5612, 0.4743], ["H", "2i", 0.0927, 0.4183, 0.3524], ["H", "2i", 0.1519, 0.5298, 0.8387], ["H", "2i", 0.2478, 0.3424, 0.964], ["H", "2i", 0.3485, 0.0167, 0.3112], ["H", "2i", 0.475, 0.8431, 0.4476], ["Cl", "2i", 0.4677, 0.7859, 0.8453]], "relaxed_in": "r²SCAN+rVV10", "starting_structure": "a measured one from the Crystallography Open Database"}, "ground_state": {"method": "r²SCAN+rVV10", "program": "dft", "energy_above_hull_meV_per_atom": 258, "magnetic_order": "none"}, "notes_on_the_results": {"notes": ["Every transition is moved up by 0.82 eV, which makes the least direct gap 2.85 eV, as in HSE06. The band gap in HSE06 is 2.81 eV, and without phonons nothing is absorbed between the two.", "The transition across r²SCAN+rVV10's least direct gap, at the zone-boundary point k = (0, 0.5, −0.5), is weak: its Kane energy 2|p|²/m is 0.06 eV, as a mean over polarisations. The first transition at that point whose mean Kane energy is 1 eV or more lies 0.77 eV higher.", "Some polarisation reaches 1 per μm at 2.88 eV, and at 4.25 eV all of them do, a spread of 1.37 eV. The first polarisation lies at 50° from c and the last at 41° from c, 86° apart. In between, the strongest absorption falls back to 0.97 per μm, at 3.57 eV.", "Up to 10 eV, the mean ε₂, smoothed, has 6 peaks, of which the lowest in energy and the most prominent are 7.1 at 3.8 eV, 1.4 at 4.6 eV, 5.8 at 6.4 eV and 3.5 at 7.6 eV.", "Sunlight (AM1.5G) offers 3.0 mA/cm² above the band gap of 2.81 eV, of which a film 500 nm thick on a mirror, with no reflection at its front, absorbs 2.1. With only the radiative loss of a perfect absorber with that gap, a film's efficiency would be 4.8%."]}, "run_times": {"this_property": ["HSE06 single point with band energies (29 atoms, 30 k-points, bands at 7 k-points): 36 s on 16 vCPUs (AMD EPYC).", "r²SCAN+rVV10 single point with independent-particle optics, 2 runs (29 atoms, 60 k-points): 22 s (1 k-point for the optics, 40 empty bands) and 3.9 min (81 empty bands) on 16 vCPUs (AMD EPYC).", "Together these used 78 vCPU-minutes."]}}